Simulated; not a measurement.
{"formula": "CuTa2O6", "space_group": "P4_2/mnm", "property": "effective masses", "method": {"name": "HSE06 without spin–orbit coupling or phonons, as the bare bands' conductivity masses, averaged over each edge's carriers at 300 K", "program": "dft", "known_error": "We have no test on magnets, and in our tests on 15 crystals without moments and with gaps over 1 eV, HSE06's electron masses were typically 10% from the measured ones, while holes' are less sure."}, "notes": ["Spin–orbit coupling on its heavy atoms can change the masses markedly.", "The remaining notes are on the crystal's structure and ground state.", "A real form can lie above another if it is made at high pressure or temperature. DFT can also misrank two forms, as r²SCAN puts rutile above anatase, and hcp Co above bcc.", "Without a U, r²SCAN can turn an insulating oxide or halide with moments into a metal.", "r²SCAN can give a metal moments that are too large, or that the real one lacks, and can choose the wrong order."], "caution": "The crystal's structure or ground state is in some doubt; see the notes after the results.", "structure": {"cell": {"a": 4.735, "c": 9.131}, "sites": [["Cu", "2a", 0, 0, 0], ["Ta", "4e", 0, 0, 0.3317], ["O", "4f", 0.3098, 0.3098, 0], ["O", "8j", 0.2965, 0.2965, 0.3247]], "relaxed_in": "r²SCAN", "starting_structure": "a calculated one from the Materials Project"}, "values": {"electron_mass_mₑ": 1.3, "electron_mass_in_the_lightest_direction_mₑ": 0.96, "electron_mass_in_the_heaviest_direction_mₑ": 5.2, "electron_density_of_states_mass_mₑ": 1.9, "effective_density_of_conduction_states_at_300_K_per_cm3": 6.7e+19, "hole_mass_mₑ": 1.4, "hole_mass_in_the_lightest_direction_mₑ": 1.2, "hole_mass_in_the_heaviest_direction_mₑ": 2.2, "hole_density_of_states_mass_mₑ": 2.8, "effective_density_of_valence_states_at_300_K_per_cm3": 1.2e+20}, "ground_state": {"method": "r²SCAN", "program": "dft", "energy_above_hull_meV_per_atom": 40, "magnetic_order": "ferromagnetic", "kind_of_order_is_decided_in_this_method": false}, "notes_on_the_results": {"notes": ["Electrons at 300 K, from the DFT code's levels in HSE06, without spin–orbit coupling, which isn't set up here for magnets. The sums are on a k-mesh of 1,728 points, which is filled where there are carriers. HSE06's levels were found at 149 distinct points, and give a gap of 2.24 eV. Of the electrons, 90% lie in one valley at M and 10% in one valley at Γ, 0.06 eV further from the gap.", "Over all their valleys, the conductivity mass is 0.96 mₑ in the ab plane and 5.15 along c, with a harmonic mean of 1.31. The density-of-states mass is 1.92 mₑ, and so the complexity factor is 1.8, which is that mass over the conductivity mass's harmonic mean in all three directions, both unrounded, to the power 3/2. Among the calculated states within 0.1 eV of the edge and the valleys within 0.2 eV, the next band of its spin lies at least 0.57 eV higher at the same wavevector.", "HSE06 can misplace one valley against another by 0.1 eV. The assured values, the least that are left with any one moved that far, though none beyond 0.2 eV is moved towards the edge, are 1.80 mₑ for the density-of-states mass and 1.6 for the complexity factor. With such a move either way, of the farther valleys too, or with none, the conductivity mass is estimated at 0.94 to 0.96 mₑ in whichever direction is then lightest, and 4.79 to 13.1 in the heaviest.", "The electrons' edge is of the minority spin. The density-of-states mass is that of one band with both spins which would hold as many carriers. The masses are averaged over any magnetic domains, with the moments held in their order, which a real crystal may have lost at 300 K.", "Holes at 300 K, from the DFT code's levels in HSE06, without spin–orbit coupling, which isn't set up here for magnets. The sums are on a k-mesh of 2,304 points, which is filled where there are carriers. HSE06's levels were found at 177 distinct points, and give a gap of 2.24 eV. The holes lie in two valleys at R.", "Over all their valleys, the conductivity mass is 1.17 mₑ in the ab plane and 2.20 along c, with a harmonic mean of 1.39. The density-of-states mass is 2.82 mₑ, and so the complexity factor is 2.9, which is that mass over the conductivity mass's harmonic mean in all three directions, both unrounded, to the power 3/2. Among the calculated states within 0.1 eV of the edge, the next band of its spin lies at least 0.64 eV lower at the same wavevector.", "The holes' edge is of the minority spin. The density-of-states mass is that of one band with both spins which would hold as many carriers. The masses are averaged over any magnetic domains, with the moments held in their order, which a real crystal may have lost at 300 K.", "The remaining notes are on the crystal's structure and ground state.", "Another structure of this formula, one from OQMD in space group Pmmm, lies 38 meV per atom below the crystal.", "The magnetic order is undecided, since the lowest states are too close to rank with confidence.", "A distortion to a lower symmetry strains the crystal by up to 1.2% and shifts atoms by up to 0.06 Å, which is averaged out in the structure that is given."]}, "run_times": {"this_property": ["HSE06 single point with band energies, 49 runs (18 atoms, 64 k-points, spin-polarised): from 3.0 min (bands at 1 k-point) to 12 min (bands at 7 k-points) on 16 vCPUs, summing to 4.4 h."]}}